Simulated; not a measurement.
{"formula": "GaAs", "space_group": "F-43m", "property": "point defect", "of": {"defect": "Ag on Ga's site"}, "method": {"name": "DD-RSH-CAM supercell at one k-point, with the atoms relaxed from where r²SCAN left them after a search in PBEsol, and corrected for its size, with r²SCAN's changes of energy in a larger supercell of 128 atoms", "program": "VASP 6.6.1, with our DFT code for the band gap and the permittivities, and pydefect 0.10.1 for the correction", "known_error": "Only four levels of V to Ni in semiconductors were checked, which were 0.5 eV from measured ones on average and up to 1.2; those tests had no larger supercell, no relaxation in the hybrid and no 4d or 5d guest. This method failed a later check on impurities of many sorts, though it would have passed without the cases in Ge. It missed 6 of 24 measured levels, and we allowed at most a fifth. With each missed one put at a band edge, it was off by 19% of the gap on average, and a guess of mid-gap by 28%. That leaves out 82 more, which it hadn't settled or hadn't been run for. Of the 17 in hosts other than Ge it missed 3, and was off by 14%, against that guess's 25%."}, "notes": ["Each charge's spin was chosen at a k-point that splits degenerate levels, and in PBEsol unless another came close there, so a higher one may be the true one. Only the nearest neighbours are listed, so longer bonds may be left out."], "caution": "Some of these results are doubtful; see the notes after them.", "values": {"host_band_gap_eV": 1.53, "stable_charges": [0, -1, -2], "further_charges_may_be_stable": true, "transition_levels": [{"charges": "0/-1", "above_valence_band_eV": null, "below_conduction_band_eV": null}, {"charges": "-1/-2", "above_valence_band_eV": null, "below_conduction_band_eV": null}]}, "structure": {"cell": {"a": 5.666}, "sites": [["Ga", "4a", 0, 0, 0], ["As", "4c", 0.25, 0.25, 0.25]], "relaxed_in": "r²SCAN", "starting_structure": "a measured one from the Crystallography Open Database"}, "ground_state": {"method": "r²SCAN", "program": "our DFT code", "energy_above_hull_meV_per_atom": 0, "magnetic_order": "none"}, "notes_on_the_results": {"notes": ["Charges from 0 to −4 were calculated, in a supercell of 54 atoms whose images lie 12.0 Å apart. There, at one mean-value k-point, away from Γ, VASP relaxed 15 defect structures with PBEsol, and then, with r²SCAN, the best at each charge that the defect held. A relaxation stops, often at its first step in the second functional, once it is predicted to gain under 4 meV more in the first or 8 meV in the second, and that gain is counted. One that runs out of steps may have up to 50 meV left. The size correction (after Kumagai and Oba) uses a static permittivity of 13.6.", "VASP then relaxed the perfect cell and three of the defect's structures in DD-RSH-CAM, on the same lattice. The perfect cell's atoms hardly moved. The valence-band top is the perfect cell's highest level, moved by r²SCAN's step from its k-point to the true top, and the gap of 1.5 eV is DD-RSH-CAM's by our DFT code. DD-RSH-CAM's share of exact exchange falls from 100% at short range to 9% at long range, which is the inverse of the crystal's electronic permittivity, and is half way between at 0.4 Å.", "A carrier is widely spread in the hybrid. In so small a cell its exchange with itself and the size correction then make its level too deep, so that isn't settled. In our tests such acceptors came out 0.15 to 0.35 eV deeper than measured.", "With r²SCAN, VASP also relaxed the states that are stable or nearly so in a larger supercell, of 128 atoms whose images lie 16.0 Å apart, and corrected them likewise. That changed their energies by +0.12 eV at 0, +0.04 eV at −1 and −0.08 eV at −2. DD-RSH-CAM wasn't run in that cell, and its energies at those charges are given the same changes. A still larger cell might move a level by up to as much again, either way.", "As the Fermi level rises through the gap, the defect's charge goes from 0 to −1, then −2. (0/−1) isn't settled, and came out 0.39 eV above the valence-band top and 1.14 eV below the conduction-band bottom. (−1/−2) isn't settled, and came out 0.84 eV above the valence-band top and 0.69 eV below the conduction-band bottom. No positive state was found to be stable in the gap.", "Counting from the valence-band top, the study from r²SCAN's energies, in HSE06's gap of 1.4 eV, has (0/−1) at 0.25 eV; (−1/−2) at 0.63 eV. That puts (0/−1) 1.10 eV and (−1/−2) 0.72 eV below HSE06's conduction-band bottom.", "At a charge of −2, it has 4 As at 2.49 Å, where Ga had 4 As at 2.45 Å. At a charge of −1, with one unpaired electron and 69% of the atoms' spin on three As and one Ag, it has 4 As at 2.49 to 2.52 Å, where Ga had 4 As at 2.45 Å. At a charge of 0, it has 4 As at 2.49 to 2.54 Å, where Ga had 4 As at 2.45 Å.", "The defect's own relaxation in DD-RSH-CAM gained 0.01 eV at 0, 0.00 eV at −1 and 0.00 eV at −2. At a charge of 0 a carrier has a wide orbital, which in so small a cell gains up to 0.15 eV too much by exchange with itself, so it may be bound that much less.", "The following capture's numbers are only for information, and aren't settled, since its level isn't. At a charge of −2 the defect can capture a hole from the valence-band top, which frees 0.84 eV. The atoms then move, by 1.6 amu^½ Å in mass-weighted distance, and give 0.12 eV to phonons, so the emission peaks at 0.73 eV. By the forces that set off that motion, the phonons' mean energy is 23 meV, and so the Huang–Rhys factor is 4.9. That makes the band 0.12 eV wide at half its height in the cold, and 0.19 eV at 300 K. The two states' parabolas cross 1.1 eV up, which is the classical barrier to capture without light. Any error in DD-RSH-CAM's gap passes into these energies.", "Where Ag has a partly filled d or f shell, its levels are less sure, since its starting structures and spins come from semilocal functionals, and a hybrid too can misplace such a shell. No run was made at a positive charge, since the search stops where PBEsol shows no level of the defect's own for more holes, so such a state isn't ruled out.", "In r²SCAN another spin lay about as low at a charge of 0. The hybrid may not have been run with that spin, so such a charge may be more stable than it seems here.", "The functionals r²SCAN, HSE06 and DD-RSH-CAM agree that this defect can turn negative (an acceptor level), and that it is stable at a charge of 0, −1 and −2. A level counts here however deep it is, and needn't dope the crystal. Further charges may be stable in each. No level has a value in two of them. These results aren't independent: each hybrid starts from r²SCAN's structures and spins and tries no other charge, and r²SCAN takes HSE06's band edges.", "Across a series of dopants on Ga's site in this crystal, r²SCAN, HSE06 and DD-RSH-CAM mostly agree on the trend of the levels that all three give as values. Among 19 dopants, 142 pairs of those levels have the same charges and lie at least 5% of the gap apart in some functional, and all three put 128 of these pairs in the same order. That leaves out any level that one of them doesn't settle, on which they may agree less. On whether a dopant can turn positive, negative, both or neither anywhere in the gap, they agree for 26 of the 29 whose stable charges all three give.", "The remaining notes are on the crystal's structure and ground state.", "At its size, the gap in r²SCAN is typically 20 to 40% too narrow, by our tests, and can be under half the real one."]}, "run_times": {"this_property": ["Our DFT code, r²SCAN DFPT permittivity and Born charges with their ground state (2 atoms, 8×8×8 k-mesh, further k-points of its own for the field's response): 8 s on 4 vCPUs (Intel Xeon).", "Our DFT code, RPA@r²SCAN dielectric matrix at one q-point with its ground state (2 atoms, 2×2×2 k-mesh, 408 empty bands, 150 eV screening cutoff): 3 s on 4 vCPUs (Intel Xeon).", "Our DFT code, DD-RSH-CAM single point (2 atoms, 7×7×7 k-mesh): 7 s on 16 vCPUs (Intel Xeon).", "Our DFT code, DD-RSH-CAM's screened stand-in single point with band energies (2 atoms, 7×7×7 k-mesh, bands at 1 k-point): 9 s on 16 vCPUs (Intel Xeon).", "Our DFT code, r²SCAN single point (2 atoms, 6×6×6 k-mesh): 3 s on 4 vCPUs (AMD EPYC).", "Our DFT code, HSE06 single point with band energies (2 atoms, 7×7×7 k-mesh, bands at 1 k-point): 8 s on 16 vCPUs (AMD EPYC).", "Our DFT code, r²SCAN single point with band energies (2 atoms, 7×7×7 k-mesh, bands at 4 k-points): 4 s on 4 vCPUs (AMD EPYC).", "Our DFT code, r²SCAN DFPT Γ-point phonons, permittivity and Born charges with their ground state (2 atoms, 8×8×8 k-mesh, further k-points of its own for the field's response): 16 s on 4 vCPUs (Intel Xeon).", "pydefect, finite-size charge corrections, 23 runs: 2 to 3 s each on 4 vCPUs, summing to 48 s.", "Its runs, timed or not, include those on the perfect crystal, and the semilocal search for the defect's structures."]}}